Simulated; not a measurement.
{"material": "amorphous SiO₂/largely crystalline HfO₂ with an oxide layer of V, at 10.9×10¹⁴ cations/cm²", "family": "thinner and thicker dipole layers between amorphous silica and largely crystalline hafnia", "design": {"dopant": "V", "codopant": null, "share": 50, "cations": 12}, "added_cations_1e14_per_cm2": {"V": 10.88}, "method": "Learned potentials made this structure. NEP89 quenched the two films, and PET-MAD relaxed them, and then, with every mass set to 25 u, melted the middle of the stack at 5000 K, held it at 3200 K for 4.5 ps, cooled it to 1400 K in 9 ps and then to 100 K, and relaxed it. r²SCAN at 500 eV (PAW, Γ point, dipole correction) then relaxed it for up to 12 steps, towards 0.12 eV/Å. Atoms tagged 0 stayed where the potentials put them, and those tagged 2 moved as one body. The undoped stacks' and crystalline oxides' values were calculated beforehand in the DFT code, with the same PAW files. A threshold shift is the vacuum step of a blank, which is the same stack with a layer of HfO₂, less this stack's. Each film's order is measured by the strongest Bragg peak of its outermost 12 cations, which is 1 in a perfect crystal. With only that many atoms, even a glass has a sizeable peak by chance. They are mostly atoms that are held during the melt, so either film can be less ordered nearer the layer. A cell counts only if a chain of bonds to oxygen joins the silica to the hafnia. By our own rule, a bond is within 1.25 times the sum of two covalent radii, or 3.1 Å for Ag, Cd, Hg, Tl, Pb, Bi and Po. This test wasn't applied to the blank's cells, or to those of the check against measurements. The blank's layer has as many cations as this one. What HSE06 adds to the blank is taken from a blank with eight.", "check_against_measurements": "At this dose the method failed its check. With La, Al and Y, mean shifts from the blank were 0.37 V off, where predicting no shift gives 0.29, though the three came out in the measured order. From the stack with no layer, which wasn't the check's zero, they were 0.20 V off. The measured values were interpolated or scaled from other doses, and the other elements and quantities are unchecked at this one. No measured shift was compared for V.", "limits": "There is no silicon channel, gate metal or fixed charge, and the layer was put at the interface by hand. The potentials have no explicit long-range electrostatics. PET-MAD's energies favour large dipoles more than r²SCAN's do, so it probably exaggerates differences between layers. The slab's free faces can set its gap. The melt's height is fixed by an assumed volume for each oxide, which the added thickness mostly repeats.", "zero_of_the_shifts": "The blank only adds HfO₂ to HfO₂, which should shift nothing, yet its vacuum step lies 0.41 ± 0.05 V from that of the stack with no layer, for an unknown cause. So the zero of these shifts is unsure by about that much, and those from the blank were mostly more negative than the measured ones.", "threshold_shift_of_all_cells_V": {"mean": -0.652, "standard_error": 0.079, "cells": 111, "mean_from_the_stack_with_no_layer": -0.259}, "r2SCAN": {"vacuum_step_hafnia_less_silica_eV": -1.298, "slab_gap_eV": 2.145, "highest_filled_state_shares": {"Si": 0.0, "O": 0.95, "Hf": 0.04, "V": 0.01}, "lowest_empty_state_shares": {"Si": 0.0, "O": 0.24, "Hf": 0.03, "V": 0.73}, "threshold_shift_V": -0.155, "largest_force_left_eV_per_angstrom": 0.052, "dopants": {"V": {"effective_coordination_number": 3.8, "oxygen_bond_angstrom": 1.719, "share_of_its_oxygens_on_Si": 0.15, "share_of_its_oxygens_on_Hf": 0.41}}, "strongest_Bragg_peak_of_the_outermost": {"Hf": 1.0, "Si": 0.63}, "fewest_bonds_to_cut_to_part_the_films": 5, "Si_O_Si_bridges": 45, "oxygens_on_one_Si": 6, "O_O_bonds": 0}, "structure_from_the_learned_potentials": {"cell_angstrom": [10.5, 10.5, 32.0], "elements": "Si O O O O Si O Si O O O O O O O O Si O O O O Si Si O Si Si Si Si O O O O O O O O O Si O O O Si Si O O O Si O Si Si Si Si O O Si O O O O O O O Si Si O O Si Si O Si O O O O O O O Hf O O O O O O Hf Hf Hf Hf Hf Hf Hf O O Hf Hf Hf Hf Hf Hf Hf Hf Hf Hf O O O O O Hf O O O Hf O O Hf O O O O O O O O O O O O O Hf O O Hf O O O O O Hf O O O O O V O V O O O V O O O V O O O O V O V O O O O V O O O V V O O O V O O O V V O O O O O", "tags": "000001100110010111111111100010001000000110111110011101001001010011111110221112121112121112222121111112212212211121221112221222122211222211122112111111111111111111111111111111111111111111", "positions_angstrom": [[9.438, 1.567, 7.492], [3.667, 6.087, 7.652], [10.252, 8.343, 5.872], [7.912, 2.169, 7.645], [0.241, 3.894, 8.773], [1.62, 9.045, 13.209], [2.21, 7.092, 19.302], [0.986, 3.529, 7.4], [6.335, 0.138, 7.407], [2.979, 5.174, 12.254], [6.58, 0.135, 10.902], [3.45, 8.221, 9.175], [4.907, 9.695, 5.515], [0.774, 1.879, 11.219], [9.073, 8.654, 8.371], [6.782, 9.379, 17.795], [1.706, 6.213, 11.953], [7.269, 2.832, 11.224], [1.535, 1.907, 19.048], [5.67, 10.22, 13.287], [2.499, 8.999, 14.568], [6.291, 6.876, 10.754], [5.118, 1.239, 13.445], [0.834, 5.473, 13.179], [10.293, 5.056, 9.838], [6.342, 1.71, 7.762], [2.511, 9.424, 8.585], [1.383, 8.343, 6.075], [10.492, 8.889, 13.265], [2.467, 2.821, 7.522], [5.47, 8.047, 7.455], [5.261, 2.635, 6.946], [5.933, 7.464, 16.45], [9.355, 0.16, 6.712], [1.267, 4.969, 6.726], [10.402, 2.577, 6.636], [9.43, 6.233, 9.112], [3.481, 10.419, 5.927], [10.253, 1.352, 8.886], [1.741, 10.308, 9.694], [5.158, 6.409, 9.705], [2.72, 5.62, 6.405], [2.083, 4.406, 13.41], [9.334, 4.409, 10.987], [5.802, 1.951, 9.281], [5.818, 8.074, 11.758], [0.978, 1.519, 12.802], [7.583, 8.795, 6.126], [6.082, 9.27, 6.591], [6.157, 1.713, 10.826], [6.507, 9.516, 12.094], [8.889, 7.636, 9.576], [2.229, 6.995, 5.641], [9.896, 10.306, 10.995], [9.071, 9.065, 6.782], [2.196, 9.582, 5.356], [10.178, 1.319, 13.797], [1.453, 8.596, 7.681], [3.56, 4.339, 5.739], [7.316, 7.672, 9.802], [3.37, 10.364, 7.567], [2.033, 7.794, 12.208], [4.518, 7.212, 8.464], [3.714, 2.834, 6.425], [8.039, 9.338, 12.541], [1.072, 5.817, 10.515], [9.513, 9.106, 11.998], [7.894, 4.257, 11.708], [1.813, 0.1, 12.707], [0.447, 0.694, 10.164], [4.948, 1.859, 11.939], [3.457, 1.497, 5.496], [0.319, 9.747, 24.617], [3.823, 1.973, 24.825], [2.106, 5.847, 22.84], [7.554, 3.129, 21.069], [5.525, 0.627, 22.304], [7.322, 0.501, 26.206], [5.633, 3.316, 22.832], [7.318, 9.747, 24.619], [2.011, 3.33, 22.937], [5.602, 5.84, 22.811], [7.312, 6.06, 20.974], [5.57, 6.908, 26.637], [7.319, 4.721, 22.494], [3.821, 0.499, 26.204], [7.816, 0.58, 18.353], [7.205, 9.869, 22.483], [2.093, 7.253, 21.357], [2.07, 8.338, 25.102], [9.07, 3.091, 25.121], [9.068, 4.465, 26.591], [2.071, 1.651, 26.641], [9.077, 7.273, 21.251], [5.57, 8.338, 25.101], [0.393, 9.893, 22.51], [1.959, 2.113, 21.22], [5.583, 2.204, 20.945], [5.56, 7.233, 21.267], [3.848, 4.678, 22.502], [3.83, 9.972, 22.435], [7.319, 5.757, 26.216], [3.819, 5.758, 26.216], [5.571, 8.596, 22.971], [9.069, 6.906, 26.637], [5.568, 9.712, 26.568], [1.779, 2.833, 13.307], [2.068, 4.465, 26.59], [5.571, 3.09, 25.122], [6.5, 1.632, 17.171], [0.136, 1.016, 21.344], [2.059, 8.617, 22.985], [0.32, 5.757, 26.215], [1.294, 2.788, 16.497], [3.818, 4.498, 24.636], [0.321, 0.501, 26.205], [7.333, 8.584, 21.014], [3.823, 8.552, 21.1], [0.322, 8.556, 21.09], [0.319, 4.499, 24.635], [5.57, 4.466, 26.59], [7.32, 4.499, 24.635], [1.724, 9.683, 19.115], [0.32, 1.976, 24.826], [9.073, 9.71, 26.57], [2.069, 6.907, 26.635], [9.22, 7.129, 19.132], [3.82, 7.221, 24.82], [0.319, 7.22, 24.818], [9.07, 8.336, 25.102], [9.052, 5.881, 22.799], [9.143, 3.324, 22.968], [2.072, 3.09, 25.122], [9.071, 1.65, 26.643], [7.32, 7.22, 24.819], [7.322, 1.975, 24.827], [4.062, 2.99, 16.872], [8.476, 0.935, 22.273], [0.336, 4.779, 22.541], [5.573, 1.65, 26.644], [2.071, 9.712, 26.57], [9.201, 1.823, 19.399], [9.056, 8.746, 22.946], [3.815, 9.746, 24.617], [9.562, 0.567, 15.374], [2.297, 5.109, 17.501], [5.336, 8.41, 17.867], [9.359, 1.608, 16.871], [2.173, 0.614, 22.616], [5.752, 3.389, 19.004], [10.499, 2.39, 18.217], [10.298, 3.939, 18.322], [8.078, 10.15, 15.414], [2.724, 0.402, 16.888], [9.169, 2.279, 21.411], [4.288, 9.737, 18.54], [9.61, 7.83, 11.013], [7.223, 7.712, 14.299], [3.855, 6.058, 21.036], [2.209, 6.91, 17.701], [5.52, 7.392, 19.144], [5.757, 3.111, 17.373], [3.537, 7.692, 17.113], [0.196, 10.068, 15.799], [6.614, 4.183, 16.247], [6.677, 0.85, 19.896], [2.568, 3.809, 16.439], [3.782, 1.141, 14.364], [0.173, 3.366, 21.049], [5.404, 4.694, 13.864], [7.246, 8.396, 15.709], [3.428, 10.274, 15.466], [9.358, 9.66, 18.318], [3.529, 0.84, 20.432], [7.99, 4.179, 13.35], [6.609, 3.886, 14.445], [4.876, 9.718, 15.892], [6.955, 5.55, 11.385], [3.763, 3.248, 21.036], [9.63, 8.072, 17.842], [2.872, 0.201, 18.789], [8.642, 7.626, 16.485], [6.206, 2.177, 14.236], [0.343, 6.111, 21.046], [2.744, 4.566, 14.892], [0.725, 7.659, 17.17]]}, "structure_after_r2SCAN": {"cell_angstrom": [10.5, 10.5, 32.0], "elements": "Si O O O O Si O Si O O O O O O O O Si O O O O Si Si O Si Si Si Si O O O O O O O O O Si O O O Si Si O O O Si O Si Si Si Si O O Si O O O O O O O Si Si O O Si Si O Si O O O O O O O Hf O O O O O O Hf Hf Hf Hf Hf Hf Hf O O Hf Hf Hf Hf Hf Hf Hf Hf Hf Hf O O O O O Hf O O O Hf O O Hf O O O O O O O O O O O O O Hf O O Hf O O O O O Hf O O O O O V O V O O O V O O O V O O O O V O V O O O O V O O O V V O O O V O O O V V O O O O O", "tags": "000001100110010111111111100010001000000110111110011101001001010011111110221112121112121112222121111112212212211121221112221222122211222211122112111111111111111111111111111111111111111111", "positions_angstrom": [[9.438, 1.567, 7.492], [3.667, 6.087, 7.652], [10.252, 8.343, 5.872], [7.912, 2.169, 7.645], [0.241, 3.894, 8.773], [1.865, 8.945, 13.104], [2.992, 6.742, 19.297], [0.986, 3.529, 7.4], [6.335, 0.138, 7.407], [3.228, 5.096, 12.134], [6.713, 0.101, 10.907], [3.45, 8.221, 9.175], [4.907, 9.695, 5.515], [0.949, 1.856, 11.191], [9.073, 8.654, 8.371], [7.493, 9.132, 17.679], [1.891, 6.08, 11.918], [7.318, 2.81, 11.201], [2.264, 1.571, 19.07], [5.939, 10.235, 13.337], [2.796, 8.806, 14.417], [6.334, 6.873, 10.8], [5.287, 1.208, 13.492], [1.154, 5.316, 13.215], [10.318, 5.058, 9.832], [6.342, 1.71, 7.762], [2.511, 9.424, 8.585], [1.383, 8.343, 6.075], [10.721, 8.89, 13.205], [2.467, 2.821, 7.522], [5.47, 8.047, 7.455], [5.261, 2.635, 6.946], [6.679, 7.337, 16.197], [9.355, 0.16, 6.712], [1.267, 4.969, 6.726], [10.402, 2.577, 6.636], [9.43, 6.233, 9.112], [3.481, 10.419, 5.927], [10.253, 1.352, 8.886], [1.734, 10.287, 9.689], [5.223, 6.459, 9.703], [2.72, 5.62, 6.405], [2.448, 4.288, 13.352], [9.364, 4.41, 10.97], [5.816, 1.901, 9.296], [5.886, 8.059, 11.841], [1.331, 1.438, 12.722], [7.583, 8.795, 6.126], [6.082, 9.27, 6.591], [6.226, 1.665, 10.83], [6.658, 9.484, 12.105], [8.962, 7.655, 9.594], [2.229, 6.995, 5.641], [9.926, 10.385, 11.057], [9.071, 9.065, 6.782], [2.196, 9.582, 5.356], [10.602, 1.27, 13.81], [1.453, 8.596, 7.681], [3.56, 4.339, 5.739], [7.414, 7.697, 9.94], [3.37, 10.364, 7.567], [2.184, 7.669, 12.112], [4.518, 7.212, 8.464], [3.714, 2.834, 6.425], [8.179, 9.21, 12.544], [1.135, 5.725, 10.529], [9.67, 9.098, 11.992], [7.935, 4.233, 11.688], [2.105, -0.008, 12.58], [0.474, 0.709, 10.156], [5.046, 1.783, 11.977], [3.457, 1.497, 5.496], [1.116, 9.373, 24.625], [4.62, 1.599, 24.833], [2.911, 5.489, 22.846], [8.312, 2.778, 21.069], [6.316, 0.249, 22.266], [8.119, 0.127, 26.214], [6.415, 2.955, 22.854], [8.115, 9.372, 24.627], [2.786, 2.961, 22.944], [6.404, 5.49, 22.783], [8.117, 5.698, 20.961], [6.367, 6.533, 26.645], [8.11, 4.346, 22.488], [4.618, 0.125, 26.213], [8.515, 0.3, 18.282], [8.001, 9.497, 22.505], [2.892, 6.892, 21.359], [2.867, 7.964, 25.11], [9.868, 2.717, 25.129], [9.866, 4.091, 26.599], [2.868, 1.277, 26.649], [9.871, 6.908, 21.286], [6.368, 7.963, 25.109], [1.192, 9.529, 22.521], [2.757, 1.771, 21.222], [6.345, 1.851, 20.942], [6.367, 6.881, 21.222], [4.65, 4.341, 22.515], [4.643, 9.58, 22.461], [8.116, 5.383, 26.224], [4.617, 5.384, 26.224], [6.364, 8.217, 22.97], [9.866, 6.532, 26.645], [6.366, 9.338, 26.576], [2.208, 2.714, 13.17], [2.865, 4.091, 26.598], [6.368, 2.715, 25.13], [7.159, 1.389, 17.127], [0.928, 0.692, 21.404], [2.866, 8.252, 22.99], [1.117, 5.383, 26.223], [1.896, 2.456, 16.51], [4.615, 4.123, 24.644], [1.118, 0.127, 26.213], [8.127, 8.238, 21.015], [4.629, 8.215, 21.078], [1.113, 8.203, 21.116], [1.116, 4.125, 24.643], [6.367, 4.092, 26.598], [8.118, 4.125, 24.643], [2.493, 9.359, 19.29], [1.118, 1.602, 24.834], [9.87, 9.336, 26.578], [2.866, 6.533, 26.643], [10.092, 6.84, 19.184], [4.617, 6.847, 24.828], [1.116, 6.846, 24.826], [9.868, 7.962, 25.11], [9.839, 5.507, 22.813], [9.931, 2.937, 22.964], [2.869, 2.716, 25.13], [9.868, 1.275, 26.651], [8.117, 6.846, 24.827], [8.119, 1.601, 24.835], [4.655, 2.744, 16.823], [9.224, 0.554, 22.203], [1.129, 4.409, 22.553], [6.37, 1.276, 26.652], [2.868, 9.338, 26.578], [9.961, 1.46, 19.424], [9.852, 8.378, 22.956], [4.612, 9.372, 24.625], [10.173, 0.406, 15.357], [2.853, 4.779, 17.45], [6.06, 8.144, 17.767], [9.973, 1.37, 16.891], [2.997, 0.239, 22.563], [6.384, 3.088, 18.997], [11.235, 2.07, 18.23], [11.029, 3.607, 18.41], [8.788, 9.844, 15.39], [3.179, 0.064, 16.988], [9.961, 1.915, 21.379], [4.984, 9.4, 18.406], [9.824, 7.886, 10.94], [8.361, 7.292, 14.267], [4.655, 5.71, 21.022], [2.959, 6.579, 17.689], [6.326, 7.136, 19.045], [6.359, 2.835, 17.37], [4.348, 7.21, 17.078], [0.926, 10.02, 15.7], [7.151, 4.014, 16.312], [7.38, 0.556, 19.805], [3.142, 3.511, 16.36], [3.985, 0.998, 14.442], [0.947, 3.02, 21.04], [5.721, 4.861, 14.122], [8.163, 8.043, 15.635], [3.694, 10.026, 15.441], [10.095, 9.389, 18.3], [4.347, 0.561, 20.345], [8.151, 4.118, 13.311], [6.881, 3.886, 14.519], [5.117, 9.411, 15.761], [6.963, 5.512, 11.405], [4.539, 2.921, 21.062], [10.455, 7.8, 17.896], [3.572, -0.111, 18.809], [9.429, 7.282, 16.619], [6.312, 2.234, 14.249], [1.144, 5.75, 21.072], [3.165, 4.333, 14.818], [1.563, 7.492, 17.165]]}, "notes_on_the_results": {"note": "This is one small cell. Its step scatters from cell to cell by 0.6 to 1.2 V, depending on the layer, so only the mean of many is a prediction. A state's shares are as the DFT code divides it among the atoms, and another division would give other shares. In 27 of the 111 cells in the mean, cutting 3 bonds or fewer would part the two films. The other 84 have a mean shift of −0.61 ± 0.08 V."}, "run_times": ["melt and quench of 2 cells with the learned potential PET-MAD, 64 runs (186 atoms): 2,496 to 8,073 s each on 4 vCPUs (AMD EPYC, Intel Xeon).", "r²SCAN relaxation, 127 runs (186 atoms): 136 to 1,476 s each on 16 vCPUs (AMD EPYC, Intel Xeon).", "HSE06 single point, 4 runs (186 atoms): 783 to 1,793 s each on 16 vCPUs (AMD EPYC, Intel Xeon)."]}